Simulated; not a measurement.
{"formula": "MnFe2", "space_group": "C2/m", "property": "a calculation that gave no result", "of": {"calculation": "magnetocrystalline anisotropy", "settings": {"functional": "r2SCAN", "self-consistent": false}}, "method": {"name": "magnetocrystalline anisotropy, for the crystal as relaxed in r²SCAN", "program": "dft"}, "notes": ["The remaining notes are on the crystal's structure and ground state.", "r²SCAN puts the magnetic metals Cr, Fe and Co too low in energy beside many of their compounds, so one that has been made can seem unstable, most of all where that element is among its competing phases.", "r²SCAN can give a metal moments that are too large, or that the real one lacks, and can choose the wrong order.", "r²SCAN's large moments on Mn made several metals' volumes over 5% too large in our tests."], "caution": "The crystal's structure or ground state is in some doubt; see the notes after the results.", "structure": {"cell": {"a": 8.894, "b": 3.026, "c": 5.768, "beta": 107.86}, "sites": [["Mn", "4i", 0.1624, 0, 0.0779], ["Fe", "4i", 0.1657, 0, 0.5779], ["Fe", "4i", 0.498, 0, 0.2653]], "relaxed_in": "r²SCAN", "starting_structure": "a calculated one from the Alexandria database"}, "ground_state": {"method": "r²SCAN", "program": "dft", "energy_above_hull_meV_per_atom": 72, "magnetic_order": "antiferromagnetic"}, "notes_on_the_results": {"notes": ["The anisotropy is not settled, since the spins' response to spin–orbit coupling comes out unstable. An unstable response may be the method's fault, or the calculated collinear order may be no minimum.", "The remaining notes are on the crystal's structure and ground state.", "The crystal's relaxation moved far from the starting structure."]}, "run_times": {"this_calculation": ["r²SCAN single point with force-theorem magnetic anisotropy, stopped by an error, 3 runs (12 atoms, 288 k-points, spin-polarised): 43 to 94 s each on 16 vCPUs (AMD EPYC), summing to 3.3 min."]}}